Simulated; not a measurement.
{"formula": "NiPt2Cu", "space_group": "R-3m", "property": "magnetic moments under pressure", "method": {"name": "r²SCAN, from cells of slightly less and more volume with the shape and atoms relaxed, at 0 K", "program": "dft", "known_error": "In our tests of r²SCAN on three strongly magnetic metals, the net moment's fall with pressure was within 12% of the measured one in two of them, but three times too small in YFe₂, and in 29 crystals whose d ln m/d ln V was 1 or more, another meta-GGA found no magnetic order in half, and typically differed by a factor of two in the rest."}, "notes": ["The values leave out spin–orbit coupling.", "The remaining notes are on the crystal's structure and ground state.", "r²SCAN can give a metal moments that are too large, or that the real one lacks, and can choose the wrong order."], "structure": {"cell": {"a": 2.718, "c": 25.35}, "sites": [["Ni", "3a", 0, 0, 0], ["Pt", "6c", 0, 0, 0.2511], ["Cu", "3b", 0, 0, 0.5]], "relaxed_in": "r²SCAN", "starting_structure": "a calculated one from the Alexandria database"}, "values": {"log_moment_slope_with_log_volume": 0.83, "hydrostatic_bulk_modulus_GPa": 218}, "ground_state": {"method": "r²SCAN", "program": "dft", "energy_above_hull_meV_per_atom": 25, "magnetic_order": "ferromagnetic"}, "notes_on_the_results": {"notes": ["With 2% less and more volume (steps of 0.02 in ln V), and the shape and atoms relaxed, in the same magnetic order, the pressure changes by +4.59 and −4.13 GPa, which is a bulk modulus of 218 GPa. Each 1% of volume changes a by 0.33% and c by 0.34%.", "The integral of the spin density's size, which is 0.39 μB per atom, changes by −1.65% when squeezed and by +1.65% when stretched, so d ln m/d ln V is 0.83. The net moment changes by −0.019 and +0.020 μB per formula unit."]}, "run_times": {"this_property": ["r²SCAN relaxation in a fixed cell, 5 runs (4 atoms, 4,563 k-points, spin-polarised): from 30 s (1 step) to 44 s (3 steps) on 16 vCPUs (Intel Xeon), summing to 2.9 min."]}}